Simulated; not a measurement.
{"formula": "Pt2Te3", "space_group": "R-3m", "property": "core-level shift in X-ray photoemission", "of": {"line": "Te 3d", "reference": "NiTe₂, in space group 164"}, "method": {"name": "r²SCAN without spin–orbit coupling, with a core electron lifted to the Fermi level on one atom in a supercell of 80 atoms, and the valence electrons relaxed (ΔSCF). Our own script subtracts the reference crystal's result", "program": "VASP 6.6.1", "known_error": "In our tests on 43 lines of metals it missed the measured shifts by 0.3 eV on average, and Pd's and Pt's in intermetallics were about 0.6 too high."}, "notes": ["The sites of Te are numbered as the structure lists them, and a value without a site is the mean over its atoms.", "A positive shift is a higher binding energy than the reference's. The initial-state part is from the level's depth in the ground state, and the screening part is positive where the hole is screened less well than in the reference. Satellites, vibrations and surfaces are left out.", "The level's depth is from the crystal's own cell, and the screening part from two runs of the supercell with the same settings, with the hole and without. There the hole's atom is a species of its own, and the others may have softer PAW files.", "The reference was calculated at its measured structure."], "structure": {"cell": {"a": 4.012, "c": 51.682}, "sites": [["Pt", "6c", 0, 0, 0.0514], ["Pt", "6c", 0, 0, 0.1526], ["Te", "6c", 0, 0, 0.255], ["Te", "6c", 0, 0, 0.3585], ["Te", "6c", 0, 0, 0.4626]], "relaxed_in": "r²SCAN+rVV10", "starting_structure": "a calculated one from the Materials Project"}, "values": {"binding_energy_from_the_fermi_level_eV": 573.01, "binding_energy_shift_eV": 0.39, "initial_state_part_eV": 0.22, "screening_part_eV": 0.17, "binding_energy_from_the_fermi_level_by_site_eV": {"Te1": 573.05, "Te2": 573.1, "Te3": 572.87}, "binding_energy_shift_by_site_eV": {"Te1": 0.43, "Te2": 0.48, "Te3": 0.25}, "initial_state_part_by_site_eV": {"Te1": 0.25, "Te2": 0.28, "Te3": 0.13}, "screening_part_by_site_eV": {"Te1": 0.18, "Te2": 0.19, "Te3": 0.13}, "counted_from": "the Fermi level", "reference_counted_from": "the Fermi level"}, "ground_state": {"method": "r²SCAN+rVV10", "program": "our DFT code", "energy_above_hull_meV_per_atom": 0, "magnetic_order": "none"}, "notes_on_the_results": {"notes": ["The remaining notes are on the crystal's structure and ground state.", "The crystal's relaxation began in space group C2/m with 10 atoms in the primitive cell, and ended within 0.03 Å of the higher symmetry of space group R-3m."]}, "run_times": {"this_property": ["VASP, r²SCAN ground state with its core levels, 2 runs: 87 s (3 atoms, 3,757 k-points) and 4.8 min (10 atoms, 384 k-points) on 16 vCPUs (AMD EPYC).", "VASP, r²SCAN ΔSCF core-level binding energy from a ground state and a core-hole run, 4 runs: from 10 min (54 atoms, 25 k-points) to 29 min (80 atoms, 16 k-points) on 16 vCPUs, summing to 79 min.", "Together these used 23 vCPU-hours.", "Its runs, timed or not, include those on its reference."]}}